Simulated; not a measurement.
{"formula": "Hf2ZrNiPd3As4", "space_group": "Pm", "property": "orbital make-up of the electronic states", "method": {"name": "r²SCAN, with Löwdin's projections of the states", "program": "our DFT code", "known_error": "In our tests on 61 crystals, our DFT code and VASP agreed within 0.05 eV on a centre and 1 point on a share nine times in ten, but another choice of orbitals often changes a share by 10 to 60% of itself, and typically moves a centre by 0.1 eV, or by 0.3 for an early metal's d and 0.7 for a metal's p."}, "notes": ["Our DFT code projects the states on free atoms' orbitals, made orthogonal by Löwdin's method, and our own script averages over energy, so counts and shares are approximate.", "A shell's centre is the mean energy of the middle 80% of its filled states, over all its element's atoms, and its marks are the means around their 10% and 90% points. Its count includes its share of the bonds, so a formally empty shell has one too.", "Energies are from the Fermi level, and states are counted down to −12 eV, or −17 for Hf 5d, Zr 4d, As 4s and As 4p. A shell may have gaps between its marks, so its centre is a mean and needn't be a level. Weight in a distant band can pull a mark far out, and the centre too.", "Densities of states are of both spins, and are converged to about 5%, except beside narrow peaks and in dips. Those at the Fermi level are averaged over about 0.1 eV, so beside a steep edge they take in its tail.", "The rest of the states lies in shells that aren't named, such as most elements' outer s, or in no orbital, as between the atoms. Most metals' empty p shells aren't projected on, so their neighbours' counts and shares take in part of that weight.", "These states are calculated without spin–orbit coupling, which would split Hf 5d."], "structure": {"cell": {"a": 6.527, "b": 3.887, "c": 7.565, "beta": 90.54}, "sites": [["Hf", "1a", 0, 0, 0], ["Hf", "1a", 0.4983, 0, 0.1425], ["Zr", "1b", 0.5708, 0.5, 0.5148], ["Ni", "1a", 0.89, 0, 0.373], ["Pd", "1a", 0.4119, 0, 0.7659], ["Pd", "1b", 0.179, 0.5, 0.2669], ["Pd", "1b", 0.687, 0.5, 0.8895], ["As", "1a", 0.2739, 0, 0.4554], ["As", "1a", 0.8241, 0, 0.682], ["As", "1b", 0.2739, 0.5, 0.9424], ["As", "1b", 0.7899, 0.5, 0.2114]], "relaxed_in": "r²SCAN", "starting_structure": "a calculated one from the Open Quantum Materials Database"}, "values": {"filled_shells": {"Hf 5d": {"electrons_per_atom": 3.1, "centre_eV": -3.28, "lower_mark_eV": null, "upper_mark_eV": -0.8}, "Zr 4d": {"electrons_per_atom": 3.0, "centre_eV": -3.02, "lower_mark_eV": -7.6, "upper_mark_eV": -0.8}, "Ni 3d": {"electrons_per_atom": 8.9, "centre_eV": -2.08, "lower_mark_eV": -3.8, "upper_mark_eV": -0.9}, "Pd 4d": {"electrons_per_atom": 9.2, "centre_eV": -3.93, "lower_mark_eV": -5.7, "upper_mark_eV": -1.9}, "As 4s": {"electrons_per_atom": 1.5, "centre_eV": -12.13, "lower_mark_eV": -13.2, "upper_mark_eV": -7.3}, "As 4p": {"electrons_per_atom": 3.7, "centre_eV": -4.27, "lower_mark_eV": -6.6, "upper_mark_eV": -1.3}}, "states_at_the_fermi_level_per_eV_per_atom": 0.099, "mean_states_per_eV_per_atom_in_ranges_from_the_fermi_level": {"−1.5 to 0 eV": 0.51, "−0.3 to 0 eV": 0.12, "0 to 0.3 eV": 0.22, "0 to 1.5 eV": 0.48}, "shares_at_the_fermi_level_percent": {"Hf 5d": 36, "As 4p": 18, "Pd 4d": 16, "Zr 4d": 14, "Ni 3d": 10, "As 4s": 2, "the rest": 5}, "states_at_the_fermi_level_per_eV_per_atom_of_its_element": {"Hf 5d": 0.19, "Zr 4d": 0.15, "Ni 3d": 0.11, "Pd 4d": 0.057, "As 4s": 0.004, "As 4p": 0.049}}, "ground_state": {"method": "r²SCAN", "program": "our DFT code", "energy_above_hull_meV_per_atom": 25, "magnetic_order": "none"}, "notes_on_the_results": {"notes": ["Part of Hf 5d lies far down, among the s bands, which pull its lower mark down to −8.5 eV, so that isn't given as a value.", "Within 1.5 eV of the Fermi level the density of states, per eV and atom and averaged over about 0.1 eV, is highest (0.85) at the lower end of that range. Within 1.5 eV of the Fermi level it is lowest (0.084) at −0.05 eV."]}, "run_times": {"this_property": ["Our DFT code, r²SCAN single point with density of states (11 atoms, 270 k-points, 1,530-point k-mesh for the density of states): 2.9 min on 16 vCPUs (Intel Xeon)."]}}